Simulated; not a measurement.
{"formula": "K2MnInCl6", "space_group": "P-1", "property": "band gap", "method": {"name": "HSE06, without phonons or spin–orbit coupling", "program": "dft", "known_error": "We have no test on such magnets, and in our tests on 44 magnetic insulators of 3d metals HSE06 missed the measured gap by 0.7 eV on average."}, "notes": ["Whether the gap is direct is judged in the zone of the magnetic cell, which is twice as large as the crystal's primitive cell and folds its bands.", "HSE06 with spin–orbit coupling isn't set up here for magnets.", "Spin–orbit coupling, which is left out, may change this gap.", "The remaining notes are on the crystal's structure and ground state.", "r²SCAN+U+rVV10 can choose the wrong magnetic order, or give one to a crystal that really has none."], "caution": "The crystal's structure or ground state is in some doubt; see the notes after the results.", "values": {"band_gap_eV": 2.14, "gap_type": "indirect", "least_direct_gap_eV": 2.53, "band_gap_with_spin_orbit_eV": null, "sizes_of_the_largest_moments_within_atomic_spheres_μB": {"Mn": 4.39}}, "structure": {"cell": {"a": 6.83, "b": 7.071, "c": 13.01, "alpha": 75.59, "beta": 78.4, "gamma": 64.16}, "sites": [["K", "2i", 0.0901, 0.1451, 0.6321], ["K", "2i", 0.3648, 0.3616, 0.871], ["Mn", "2i", 0.2661, 0.2486, 0.2474], ["In", "1a", 0, 0, 0], ["In", "1h", 0.5, 0.5, 0.5], ["Cl", "2i", 0.0207, 0.6373, 0.6083], ["Cl", "2i", 0.0609, 0.2286, 0.1072], ["Cl", "2i", 0.1031, 0.6783, 0.1515], ["Cl", "2i", 0.3888, 0.8706, 0.3183], ["Cl", "2i", 0.3911, 0.8715, 0.9265], ["Cl", "2i", 0.4586, 0.7001, 0.6894]], "relaxed_in": "r²SCAN+U+rVV10 (U = 1.7 eV on Mn)", "starting_structure": "a calculated one from the Alexandria database"}, "ground_state": {"method": "r²SCAN+U+rVV10", "program": "dft", "energy_above_hull_meV_per_atom": 66, "band_gap_eV": 1.58, "magnetic_order": "antiferromagnetic", "kind_of_order_is_decided_in_this_method": false}, "notes_on_the_results": {"notes": ["The remaining notes are on the crystal's structure and ground state.", "The crystal's relaxation began in space group R-3 with 10 atoms in the primitive cell, and didn't keep that symmetry.", "Against the structure on which the magnetic orders were first compared, the lowest one's relaxation strains the crystal by up to 6.6% and shifts atoms by up to 0.83 Å."]}, "run_times": {"this_property": ["HSE06 single point with band energies (40 atoms, 9 k-points, bands at 8 k-points, spin-polarised): 2.8 min on 32 vCPUs (Intel Xeon)."]}}